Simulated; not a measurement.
{"formula": "FeCoRuGa", "space_group": "F-43m", "property": "magnetic ground state among collinear orders", "method": {"name": "r²SCAN", "program": "dft", "known_error": "On metals of V to Ni other than oxides and halides in our tests, it told rightly whether a magnet has a net moment or is an antiferromagnet in 82 of 96, made strong magnets' net moments 14% too large on average, and gave moments to 13 of 22 that have no magnetic order. Its competing phases and elements may have used any of our builds. Put on one zero, their energies agreed within 0.13 meV per atom in nine of ten, but about one magnetic run in fifty ended in another state."}, "notes": ["The moments are spins alone, and a site's is that within a sphere whose radius is about 0.4 of its atom's shortest bond.", "Moments that are too large can reverse the polarisation's sign, as they do in iron.", "r²SCAN puts the magnetic metals Cr, Fe and Co too low in energy beside many of their compounds, so one that has been made can seem unstable, most of all where that element is among its competing phases.", "In our tests r²SCAN made most magnetic metals' net moments too large, a few by over half. A weak moment can be several times too large, and even a large one may not be real."], "caution": "Some of these results are doubtful; see the notes after them.", "values": {"magnetic_order": "ferromagnetic", "kind_of_order_is_decided_in_this_method": true, "net_moment_μB_per_formula_unit": 4.79, "magnetisation_T": 1.12, "site_moments_μB": {"Fe": 3.06, "Co": 1.58, "Ru": 0.48, "Ga": -0.04}, "spin_polarisation_at_fermi_level_percent": -48, "list_of_orders": [{"order": "parallel spins", "energy_meV_per_magnetic_atom": 0}, {"order": "spins opposed in 1/4 of the Co–Fe pairs at 2.53 Å, half of the Co–Co pairs at 4.13 Å and 3/4 of the Co–Fe pairs at 4.85 Å", "energy_meV_per_magnetic_atom": 78}, {"order": "spins opposed in 1/4 of the Co–Fe pairs at 2.53 Å, half of the Co–Co pairs at 4.13 Å and 7/12 of the Co–Fe pairs at 4.85 Å", "energy_meV_per_magnetic_atom": 104}]}, "structure": {"cell": {"a": 5.845}, "sites": [["Fe", "4a", 0, 0, 0], ["Co", "4c", 0.25, 0.25, 0.25], ["Ru", "4d", 0.75, 0.75, 0.75], ["Ga", "4b", 0.5, 0.5, 0.5]], "relaxed_in": "r²SCAN", "starting_structure": "a calculated one from the Open Quantum Materials Database"}, "ground_state": {"method": "r²SCAN", "program": "dft", "energy_above_hull_meV_per_atom": 55}, "notes_on_the_results": {"notes": ["By their coarse meshes of k-points, the list's energies can be several meV off.", "The polarisation is averaged over about 0.1 eV, and is negative since it favours the minority spin.", "This is the lowest state found from 11 collinear starts. The list's distances and energies, per Fe or Co atom, are from rougher runs with fewer k-points, on the structure relaxed from parallel spins. With the two compared states relaxed and with the full k-points, the best other state lies 69 meV per Fe or Co atom higher. The list leaves out further states, from +105 up."]}}